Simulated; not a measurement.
{"formula": "Y4Ga2O9", "space_group": "P2_1/c", "property": "effective masses", "method": {"name": "r²SCAN without spin–orbit coupling or phonons, as the bare bands' conductivity masses, averaged over each edge's carriers at 300 K", "program": "The DFT code and BoltzTraP2 26.3.1", "known_error": "In our tests against HSE06 with spin–orbit coupling, r²SCAN's mean masses were 8% off for the electrons of 12 semiconductors and 13% off for the holes of nine, which were mostly too light."}, "notes": ["A carrier's mass is the harmonic mean over directions.", "The distance to the next band is the least at one k-point, among the states within 0.1 eV of the edge.", "The remaining notes are on the crystal's structure and ground state.", "The gap in r²SCAN is typically 20 to 30% too narrow, by our tests."], "caution": "The crystal's structure or ground state is in some doubt; see the notes after the results.", "values": {"electron_mass_mₑ": 0.5, "electron_masses_by_direction_mₑ": {"along b": 0.48, "along a": 0.5, "normal to the ab plane": 0.52}, "electron_density_of_states_mass_mₑ": 0.49, "effective_density_of_conduction_states_at_300_K_per_cm3": 8.6e+18, "conduction_bottom_at": "Γ", "distance_to_the_next_conduction_band_eV": 0.85, "hole_mass_mₑ": 2.0, "hole_masses_by_direction_mₑ": {"at 4° from the normal to the bc plane": 0.9, "at 4° from c": 2.9, "along b": 14}, "hole_density_of_states_mass_mₑ": 3.2, "effective_density_of_valence_states_at_300_K_per_cm3": 1.4e+20, "valence_top_at": "Γ", "distance_to_the_next_valence_band_eV": 0.0}, "structure": {"cell": {"a": 7.379, "b": 10.587, "c": 11.321, "beta": 108.04}, "sites": [["Y", "4e", 0.0202, 0.102, 0.301], ["Y", "4e", 0.1624, 0.6188, 0.5848], ["Y", "4e", 0.3418, 0.1265, 0.9392], ["Y", "4e", 0.4791, 0.6158, 0.2198], ["Ga", "4e", 0.2091, 0.1725, 0.6244], ["Ga", "4e", 0.3431, 0.6694, 0.8923], ["O", "4e", 0.068, 0.2352, 0.4749], ["O", "4e", 0.0785, 0.5083, 0.3942], ["O", "4e", 0.2084, 0.744, 0.2517], ["O", "4e", 0.2118, 0.0051, 0.6529], ["O", "4e", 0.2328, 0.2438, 0.2716], ["O", "4e", 0.3041, 0.5064, 0.8405], ["O", "4e", 0.3675, 0.7346, 0.0456], ["O", "4e", 0.4315, 0.2559, 0.1123], ["O", "4e", 0.4358, 0.5068, 0.6082]], "relaxed_in": "r²SCAN", "starting_structure": "a calculated one from the Materials Project"}, "ground_state": {"method": "r²SCAN", "program": "dft", "energy_above_hull_meV_per_atom": 29, "magnetic_order": "none"}, "notes_on_the_results": {"notes": ["The remaining notes are on the crystal's structure and ground state.", "Learned potentials relaxed some other structures of this formula and put them higher, and DFT didn't calculate them, so one may still be lower."]}, "run_times": {"this_property": ["r²SCAN single point with band energies, 5 runs (60 atoms, 12 k-points): from 23 s (bands at 24 k-points) to 4.2 min (bands at 320 k-points) on 16 vCPUs (AMD EPYC), summing to 13 min.", "BoltzTraP2, band interpolation and Boltzmann transport (60 atoms, 16 bands, 403 irreducible k-points): 5 s on 4 vCPUs (AMD EPYC).", "Together these used 3.6 vCPU-hours."]}}